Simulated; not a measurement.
{"formula": "Sr4Mn3O8Cl2", "space_group": "I4/mmm", "property": "dielectric response", "method": {"name": "r²SCAN+U (U = 1.7 eV on Mn) finite displacements for the vibrations and the Born charges, by forces and Berry phases, and HSE06 perturbation theory for the electronic permittivity, at 0 K, in its magnetic order and averaged over that order's domains", "program": "dft", "known_error": "In our tests of this method on magnetic insulators in which HSE06 gave a value, most of them with a U, the electronic permittivity was typically 5% from the measured one (12 crystals, whose mean errors reached 10%), and the static one typically 7% (15, many measured at room temperature, whose mean errors reached 21%), but no tested crystal was made of layers or chains."}, "notes": ["Perturbation theory here doesn't take r²SCAN with spin, so the electronic permittivity is HSE06's, on the same structure.", "The indices and the reflectance, at normal incidence, hold well below the gap and above the vibrations, and the polarisability is by Clausius and Mossotti's relation. A single permittivity is a mean over directions, and the single index and the reflectance follow from the mean electronic permittivity. The principal indices are listed lowest first, and the birefringence is their spread.", "Tensors have x along a and y in the plane of a and b, and a Born tensor is that of the atom at its site's listed position, with a row for each direction of the field. An element's sites are numbered in the structure's order.", "The listed frequencies are harmonic, at Γ and transverse, with each degenerate set given once. Stability away from Γ wasn't calculated.", "The remaining notes are on the crystal's structure and ground state.", "In our tests on oxides, the gap in r²SCAN with a U missed measured ones by 0.5 eV on average, and was about as often too wide as too narrow.", "r²SCAN+U can choose the wrong magnetic order, or give one to a crystal that really has none."], "caution": "Some of these results are doubtful; see the notes after them.", "values": {"static_permittivity": 18.4, "electronic_permittivity": 4.7, "ionic_permittivity": 13.7, "refractive_index": 2.17, "principal_refractive_indices": [2.113, 2.194, 2.194], "birefringence": 0.081, "reflectance_below_the_gap": 0.136, "electronic_polarisability_Å3_per_formula_unit": 31.8, "static_permittivity_tensor": [[21.1, 0, 0], [0, 21.1, 0], [0, 0, 13.0]], "electronic_permittivity_tensor": [[4.82, 0, 0], [0, 4.82, 0], [0, 0, 4.47]], "born_charges_e": [{"site": "Sr1", "mean": 2.69, "tensor": [[2.38, 0, 0], [0, 2.38, 0], [0, 0, 3.31]]}, {"site": "Sr2", "mean": 2.22, "tensor": [[2.57, 0, 0], [0, 2.57, 0], [0, 0, 1.52]]}, {"site": "Mn1", "mean": 5.26, "tensor": [[6.56, 0, 0], [0, 6.56, 0], [0, 0, 2.66]]}, {"site": "Mn2", "mean": 3.8, "tensor": [[4.69, 0, 0], [0, 4.69, 0], [0, 0, 2.03]]}, {"site": "O1", "mean": -2.78, "tensor": [[-1.72, 0, 0], [0, -6.0, 0], [0, 0, -0.63]]}, {"site": "O2", "mean": -1.85, "tensor": [[-1.68, 0, 0], [0, -1.68, 0], [0, 0, -2.18]]}, {"site": "O3", "mean": -2.63, "tensor": [[-1.66, 0, 0], [0, -4.49, 0], [0, 0, -1.75]]}, {"site": "Cl", "mean": -1.45, "tensor": [[-1.23, 0, 0], [0, -1.23, 0], [0, 0, -1.89]]}], "infrared_active_frequencies_cm-1": [74, 103, 157, 165, 168, 180, 195, 260, 263, 295, 348, 378, 460, 486, 523, 625], "permittivity_that_each_adds": [0.42, 1.13, 0.16, 1.74, 0.85, 0.29, 0.55, 0.03, 3.09, 1.42, 2.05, 0.45, 0.02, 0.33, 1.07, 0.08], "other_optical_frequencies_cm-1": [59, 87, 107, 167, 167, 199, 202, 235, 237, 239, 285, 292, 348, 452, 523, 579], "highest_polar_longitudinal_frequency_cm-1": 707}, "structure": {"cell": {"a": 3.834, "c": 32.797}, "sites": [["Sr", "4e", 0, 0, 0.323], ["Sr", "4e", 0, 0, 0.4427], ["Mn", "2a", 0, 0, 0], ["Mn", "4e", 0, 0, 0.1189], ["O", "4c", 0, 0.5, 0], ["O", "4e", 0, 0, 0.0585], ["O", "8g", 0, 0.5, 0.127], ["Cl", "4e", 0, 0, 0.2146]], "relaxed_in": "r²SCAN+U (U = 1.7 eV on Mn)", "starting_structure": "a calculated one from the Materials Project"}, "ground_state": {"method": "r²SCAN+U", "program": "dft", "energy_above_hull_meV_per_atom": 0, "magnetic_order": "antiferromagnetic"}, "notes_on_the_results": {"notes": ["Of the 13.7 that the ions add to the mean permittivity, 3.09 comes from the vibration at 263 cm⁻¹ (kinetic energy 69% O and 31% Mn), 2.05 from that at 348 cm⁻¹ (75% O and 24% Mn) and 1.74 from that at 165 cm⁻¹ (36% Mn, 32% O and 24% Sr). The lowest vibration that adds 0.1 or more is at 74 cm⁻¹ (64% Sr, 15% Cl, 11% O and 10% Mn), and adds 0.42. The polar vibrations' mean frequency, weighted by what each adds and taken over inverse squares, is 186 cm⁻¹.", "The lowest optical vibration's kinetic energy is 54% Sr, 20% Mn, 14% O and 12% Cl, and the highest one's 89% O and 11% Mn.", "Where the gap without exact exchange is narrow or closed, as it is here, HSE06's electronic permittivity can be far off.", "Whether it has a gap depends on its magnetic state, since it is a metal in at least one other that was tried.", "The structure's symmetry forbids piezoelectricity.", "For comparison, the crystal was relaxed again and calculated wholly in PBEsol, with a U of 3.9 eV on Mn. Its volume there is 1.8% smaller. Its gap on the k-mesh is then 0.60 eV. That gives a mean electronic permittivity of 5.81 and a static one of 19.6, with the lowest vibration at 57 cm⁻¹. That relaxation, and any run in PBEsol with phonons or Berry phases, count in this record's times, but not in its values."]}, "run_times": {"this_property": ["r²SCAN+U finite-difference Γ-point phonons with their ground state (34 atoms, 60 k-points, spin-polarised): 11 min on 16 vCPUs (AMD EPYC).", "r²SCAN+U single point with Berry-phase polarisation, 23 runs (34 atoms, 7×7×7 k-mesh, spin-polarised): 47 s to 7.7 min each on 16 vCPUs (AMD EPYC), summing to 94 min.", "HSE06 single point (34 atoms, 20 k-points, spin-polarised): 13 min on 16 vCPUs (Intel Xeon).", "HSE06 DFPT permittivity and Born charges with their ground state (34 atoms, 20 k-points, further k-points of its own for the field's response, spin-polarised): 18 min on 32 vCPUs (AMD EPYC).", "PBEsol+U single point, 2 runs (34 atoms, 36 k-points, spin-polarised): 28 to 31 s each on 4 vCPUs (AMD EPYC).", "PBEsol+U single point (34 atoms, 160 k-points, spin-polarised): 32 s on 16 vCPUs (AMD EPYC).", "PBEsol+U search for the lowest filling of the orbitals (34 atoms, 9 k-points, spin-polarised, light settings): 13 s on 4 vCPUs (AMD EPYC).", "PBEsol+U relaxation, 2 runs (34 atoms, spin-polarised): 23 s (96 k-points, 2 steps) and 30 s (42 k-points, 7 steps) on 16 vCPUs (AMD EPYC).", "PBEsol+U single point with band energies, 2 runs (34 atoms, 96 k-points, spin-polarised): 21 s (bands at 17 k-points) and 40 s (bands at 61 k-points) on 16 vCPUs (AMD EPYC).", "PBEsol+U DFPT Γ-point phonons, permittivity and Born charges with their ground state (34 atoms, 60 k-points, further k-points of its own for the field's response, spin-polarised): 8.2 min on 16 vCPUs (AMD EPYC).", "Together these used 44 vCPU-hours."]}}